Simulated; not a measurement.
{"formula": "Au2CuAl", "space_group": "I-4m2", "property": "relaxed structure and formation energy", "method": {"name": "r²SCAN", "program": "our DFT code", "known_error": "On alloys and other crystals with few anions or none in our tests, it missed measured formation enthalpies by 0.05 eV per atom and volumes by 1.5% on average. Its competing phases and elements may have used any of our builds. Put on one zero, their energies agreed within 0.13 meV per atom in nine of ten, but about one magnetic run in fifty ended in another state."}, "notes": ["A learned potential took the relaxation's first steps, and DFT finished it. No distortion of lower symmetry was looked for, except any that an order of spins or orbitals brings, so the crystal may be unstable against one.", "The values with spin–orbit coupling rest on a further run, with no atom moved. All the others leave it out. In our tests on six compounds, our DFT code and VASP differed by 0.01 eV per atom on average in the coupling's effect on the formation energy.", "The hull is built from a list of measured and predicted phases of these elements, in the same method. Most of those were relaxed by a learned potential and then loosely by DFT, which in a few left the potential's cell as it was.", "In our tests the cohesive energies of 22 transition metals missed by 0.4 eV per atom on average, and a compound carries its elements' errors in proportion.", "The states at the Fermi level are averaged over about 0.1 eV.", "A label such as Au1 counts that element's sites, in the structure's order.", "The formation energy is relative to fcc Au, fcc Cu and fcc Al."], "structure": {"cell": {"a": 3.818, "c": 8.312}, "sites": [["Au", "2a", 0, 0, 0], ["Au", "2c", 0, 0.5, 0.25], ["Cu", "2b", 0, 0, 0.5], ["Al", "2d", 0, 0.5, 0.75]], "relaxed_in": "r²SCAN", "before_relaxation": {"source": "a calculated one from the Alexandria database", "space_group": "I-4m2", "cell": {"a": 3.874, "c": 8.367}, "sites": [["Au", "2a", 0, 0, 0], ["Au", "2c", 0, 0.5, 0.25], ["Cu", "2b", 0, 0, 0.5], ["Al", "2d", 0, 0.5, 0.75]]}}, "values": {"formation_energy_eV_per_atom": -0.244, "energy_above_hull_meV_per_atom": 18, "cohesive_energy_eV_per_atom": 3.83, "band_gap_eV": 0.0, "states_at_fermi_level_per_eV_per_atom": 0.23, "unenhanced_sommerfeld_coefficient_mJ_per_K2_per_mol_of_atoms": 0.55, "density_g_per_cm3": 13.28, "volume_Å3_per_atom": 15.14, "magnetic_order": "none", "formation_energy_with_spin_orbit_eV_per_atom": -0.267, "band_gap_with_spin_orbit_eV": 0.0, "states_at_fermi_level_with_spin_orbit_per_eV_per_atom": 0.23, "dimensions_of_bonding": 3, "is_polar": false, "nearest_neighbours_Å": {"Au–Al": 2.7, "Au–Cu": 2.7}, "neighbours": {"Au1": "4 Cu at 2.70 Å, 4 Au at 2.82 Å and 4 Al at 2.82 Å [cuboctahedron]", "Au2": "4 Al at 2.70 Å, 4 Au at 2.82 Å and 4 Cu at 2.82 Å [cuboctahedron]", "Cu": "8 Au (4 at 2.70 and 4 at 2.82 Å) and 4 Al at 2.82 Å [cuboctahedron]", "Al": "8 Au (4 at 2.70 and 4 at 2.82 Å) and 4 Cu at 2.82 Å [cuboctahedron]"}, "shortest_distances_of_other_pairs_Å": {"Cu–Cu": 3.82, "Al–Al": 3.82}, "lowest_mixture_of_other_formulas": [{"formula": "CuAu4Al2", "space_group": "R-3m", "share_of_atoms": 0.636, "formation_energy_eV_per_atom": -0.293, "structure_is_from": "Alexandria"}, {"formula": "Cu3Au4Al", "space_group": "I4/mmm", "share_of_atoms": 0.182, "formation_energy_eV_per_atom": -0.16, "structure_is_from": "Alexandria"}, {"formula": "Cu2AuAl", "space_group": "Pmmn", "share_of_atoms": 0.182, "formation_energy_eV_per_atom": -0.245, "structure_is_by_analogy": true}], "energy_above_that_mixture_meV_per_atom": 16}, "notes_on_the_results": {"notes": ["The crystal lies 18 meV per atom above another structure of this formula, one from the Materials Project in space group Fm-3m. That structure has a formation energy of −0.262 eV per atom and 15.1 Å³ per atom, and is listed with 4 atoms in its primitive cell. On its own mesh of k-points, that structure's gap is zero in r²SCAN.", "No lower state came from starting with parallel spins."]}, "run_times": {"relaxation_and_ground_state": ["The learned potential PET-MAD, first guess at the structure, which DFT may not use (4 atoms): 12 s on 4 vCPUs (Intel Xeon).", "Our DFT code, r²SCAN single point, 4 runs (4 atoms): from 6 s (600 k-points, light settings) to 10 s (600 k-points, spin-polarised, light settings) on 4 vCPUs (AMD EPYC), summing to 31 s.", "Our DFT code, r²SCAN relaxation (4 atoms, 600 k-points, 5 steps): 11 s on 4 vCPUs (AMD EPYC).", "Our DFT code, r²SCAN relaxation (4 atoms, 3,888 k-points, 6 steps): 15 s on 16 vCPUs (AMD EPYC).", "Our DFT code, r²SCAN single point with band energies (4 atoms, 800 k-points, bands at 301 k-points): 17 s on 4 vCPUs (AMD EPYC).", "Our DFT code, r²SCAN single point with density of states (4 atoms, 3,087 k-points): 16 s on 4 vCPUs (AMD EPYC).", "Our DFT code, r²SCAN+SOC single point with density of states (4 atoms, 3,087 k-points): 28 s on 16 vCPUs (AMD EPYC).", "Together these used 17 vCPU-minutes."]}}